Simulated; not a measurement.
{"formula": "Rb3PbMn2F9", "space_group": "P-3m1", "property": "relaxed structure and formation energy", "method": {"name": "r²SCAN+U (U = 1.7 eV on Mn)", "program": "dft", "known_error": "On oxides and halides with a U in our tests, it missed measured formation enthalpies by 0.03 eV per atom and volumes by 1% on average. Its competing phases and elements may have used any of our builds. Put on one zero, their energies agreed within 0.13 meV per atom in nine of ten, but about one magnetic run in fifty ended in another state."}, "notes": ["A learned potential took the relaxation's first steps, and DFT finished it. No distortion of lower symmetry was looked for, except any that an order of spins or orbitals brings, so the crystal may be unstable against one.", "The values with spin–orbit coupling rest on a further run, with no atom moved and the spins started along c. All the others leave it out. In our tests on four compounds of Pb, formation energies lay 0.12 eV per atom below measured enthalpies on average without the coupling, and 0.03 below with it.", "The hull is built from a list of measured and predicted phases of these elements, in the same method. Most of those were relaxed by a learned potential and then loosely by DFT, which in a few left the potential's cell as it was.", "The energies of the metals with a U, and of O₂, F₂ and Cl₂, each have a shift that is fitted to measured formation enthalpies.", "In our tests on fluorides of Cr and Co, the method favoured the metal's higher valence by about 0.2 eV per metal atom, which bears on the energy above the hull.", "A label such as Rb1 counts that element's sites, in the structure's order.", "The formation energy is relative to bcc Rb, fcc Pb, Mn's fitted energy and F₂'s fitted energy.", "Our list of phases has no other structure of this formula, so none was compared.", "In our tests on five chlorides and bromides, the gap in r²SCAN with a U was up to 1.5 eV too narrow. We have tested no fluoride, whose gap may be several eV too narrow.", "With spin–orbit coupling a gap in r²SCAN+U is usually too narrow, so it needn't be nearer the real one than the gap without.", "r²SCAN+U can choose the wrong magnetic order, or give one to a crystal that really has none."], "structure": {"cell": {"a": 6.203, "c": 7.767}, "sites": [["Rb", "1a", 0, 0, 0], ["Rb", "2d", "1/3", "2/3", 0.3163], ["Pb", "1b", 0, 0, 0.5], ["Mn", "2d", "1/3", "2/3", 0.8492], ["F", "3e", 0.5, 0, 0], ["F", "6i", 0.1761, 0.8239, 0.6898]], "relaxed_in": "r²SCAN+U (U = 1.7 eV on Mn)", "before_relaxation": {"source": "a calculated one from the Alexandria database", "space_group": "P-3m1", "cell": {"a": 6.301, "c": 7.87}, "sites": [["Rb", "1a", 0, 0, 0], ["Rb", "2d", "1/3", "2/3", 0.3164], ["Pb", "1b", 0, 0, 0.5], ["Mn", "2d", "1/3", "2/3", 0.8478], ["F", "3e", 0.5, 0, 0], ["F", "6i", 0.1759, 0.8241, 0.6885]]}}, "values": {"formation_energy_eV_per_atom": -2.91, "energy_above_hull_meV_per_atom": 25, "band_gap_eV": 4.14, "gap_is_direct": false, "least_direct_gap_eV": 4.31, "density_g_per_cm3": 4.78, "volume_Å3_per_atom": 17.26, "magnetic_order": "antiferromagnetic", "kind_of_order_is_decided_in_this_method": true, "net_moment_μB_per_formula_unit": 0.0, "formation_energy_with_spin_orbit_eV_per_atom": -2.885, "band_gap_with_spin_orbit_eV": 3.54, "dimensions_of_bonding": 3, "is_polar": false, "nearest_neighbours_Å": {"Mn–F": 2.09, "Pb–F": 2.4, "Rb–F": 3.04}, "neighbours": {"Rb1": "12 F (6 at 3.06 and 6 at 3.10 Å) [RbF₁₂ cuboctahedron]", "Rb2": "12 F (3 at 3.04, 6 at 3.10 and 3 at 3.36 Å) [RbF₁₂ cuboctahedron]", "Pb": "6 F at 2.40 Å [PbF₆ octahedron, angles 86 to 94°]", "Mn": "6 F (3 at 2.09 and 3 at 2.14 Å) [MnF₆ octahedron]", "F1": "2 Mn at 2.14 Å (180° apart) and 4 Rb (2 at 3.04 and 2 at 3.10 Å)", "F2": "1 Mn at 2.09 Å, 1 Pb at 2.40 Å (Mn–F–Pb 178°) and 4 Rb (1 at 3.06, 2 at 3.10 and 1 at 3.36 Å)"}, "shortest_distances_of_other_pairs_Å": {"Rb–Mn": 3.63, "Rb–Pb": 3.86}, "lowest_mixture_of_other_formulas": [{"formula": "RbMnF3", "space_group": "Pm-3m", "share_of_atoms": 0.667, "formation_energy_eV_per_atom": -3.043, "structure_is_from": "the Materials Project"}, {"formula": "RbPbF3", "space_group": "Pnma", "share_of_atoms": 0.333, "formation_energy_eV_per_atom": -2.719, "structure_is_by_analogy": true}], "energy_above_that_mixture_meV_per_atom": 25}, "notes_on_the_results": {"notes": ["Through its 6 F, Pb shares corners with 6 Mn. Through its 6 F, Mn shares corners with 3 Pb and 3 Mn (Mn–F–Mn 180°). That count leaves out Rb.", "Occupations of the d shells' natural orbitals, out of 1 for each spin, with U = 1.7 eV on Mn: Mn, majority 1.00 × 3, 0.99 × 2 and minority 0.07 × 2, 0.03 × 3.", "The band gap is indirect, from K to A. The least direct gap lies at M."]}, "run_times": {"relaxation_and_ground_state": ["The learned potential PET-OMat, first guess at the structure, which DFT may not use (15 atoms): 11 s on 4 vCPUs (Intel Xeon).", "r²SCAN+U single point, 6 runs (15 atoms, spin-polarised): from 6 s (36 k-points, light settings) to 53 s (144 k-points) on 4 vCPUs, summing to 1.9 min.", "r²SCAN+U single point, 6 runs (30 atoms, spin-polarised, light settings): from 7 s to 21 s (both of those: 32 k-points) on 16 vCPUs (Intel Xeon), summing to 62 s.", "r²SCAN+U relaxation (15 atoms, 36 k-points, spin-polarised, 7 steps): 17 s on 16 vCPUs (Intel Xeon).", "r²SCAN+U single point with band energies, 2 runs (15 atoms, 144 k-points, spin-polarised): 15 s (bands at 14 k-points) and 28 s (bands at 39 k-points) on 16 vCPUs (Intel Xeon).", "r²SCAN+U single point with band energies (15 atoms, 36 k-points, bands at 9 k-points, spin-polarised): 31 s on 4 vCPUs (Intel Xeon).", "r²SCAN+U+SOC single point with band energies, 2 runs (15 atoms, 36 k-points): 12 s (bands at 9 k-points) and 40 s (with a search for the band edges over many further k-points) on 16 vCPUs (Intel Xeon).", "Together these used 57 vCPU-minutes."]}}